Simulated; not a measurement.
{"series": "Ru(tmm)* → Ru(CH2C(CH)CH2)* + H* (tmm is trimethylenemethane, C4H6), on the clean faces of conductors", "what_changes": "the face", "about": "These values are gathered from the members' own records, and the series may have further members that aren't given here. A pair of members is compared in the methods that have both. The methods disagree on it if two put it in opposite orders, each by more than any stated margin, and it's otherwise too close to tell if one is within that margin. Signs are counted likewise. A percentage is null where the mean size is within the margin. Agreement between methods doesn't show that they're right.", "quantities": [{"quantity": "the reaction's energy, in eV", "methods_and_checks": ["Plane-wave PAW DFT. rev-vdW-DF2 made the structures and vibrations, from starts that learned potentials proposed, and r²SCAN+rVV10, optB88-vdW and RPBE are single points on those structures. optB88-vdW is close kin to rev-vdW-DF2, so their agreement shows little, and RPBE has no dispersion, so it binds large fragments too weakly. A star marks what is adsorbed. Each fragment is alone in its cell on a clean face, where a film that grows is crowded and rough. Energies are electronic, with no zero-point energy unless they say so. Against 9 binding energies of H, O and small molecules on Ru, Rh and Ir, derived from measurements, the mean absolute error was 0.33 eV (29% of the mean size) in rev-vdW-DF2, 0.49 (43%) in r²SCAN+rVV10, 0.33 (29%) in optB88-vdW and 0.29 (25%) in RPBE. In rev-vdW-DF2, all of them were too strong. RPBE's error is mostly that of NH₃ and two alkanes, which it binds too weakly or not at all. In rev-vdW-DF2, 7 differences between them of over 0.2 eV (0.61 on average) were 25% off, and 100% had the right sign. So rev-vdW-DF2 missed our pass mark (0.2 eV and 25%, with differences under 50% off and 85% right in sign). Trends between faces are barely tested. No measured case had a halogen, a precursor or a large ligand, or was on Mo or a compound. In all 26 whole reactions that were checked against tabulated enthalpies (of metal halides, carbonyls and RuO₄), all four methods put the way from the gaseous precursor to the film too far uphill, by a mean 1.6 to 1.9 eV a molecule (47% to 57% of the mean size). Their spread doesn't show this error, and how it's shared among the steps is unknown."], "members": [{"member": "CsCl-type RuSi(110)", "rev-vdW-DF2": 0.26, "r²SCAN+rVV10": 0.31, "optB88-vdW": 0.36, "RPBE": 0.39}, {"member": "Ru(0001)", "rev-vdW-DF2": -0.4, "r²SCAN+rVV10": -0.4, "optB88-vdW": -0.44, "RPBE": -0.4}, {"member": "Ru(10-11)", "rev-vdW-DF2": -0.27, "r²SCAN+rVV10": -0.29, "optB88-vdW": -0.16, "RPBE": -0.13}, {"member": "Ru(10-15)", "rev-vdW-DF2": -0.18, "r²SCAN+rVV10": -0.27, "optB88-vdW": -0.12, "RPBE": 0.1}, {"member": "RuAl(100)", "rev-vdW-DF2": 0.76, "r²SCAN+rVV10": 1.13, "optB88-vdW": 0.59, "RPBE": 0.82}, {"member": "RuAl(110)", "rev-vdW-DF2": -0.18, "r²SCAN+rVV10": -0.26, "optB88-vdW": -0.13, "RPBE": -0.13}], "agreement": {"margin": 0.05, "all methods but RPBE": {"on_each_member's_sign": {"agree": 6, "disagree": 0}, "on_each_pair's_order": {"agree": 12, "disagree": 0, "too_close_to_tell": 3}}, "all methods": {"on_each_member's_sign": {"agree": 5, "disagree": 1}, "on_each_pair's_order": {"agree": 12, "disagree": 0, "too_close_to_tell": 3}}, "r²SCAN+rVV10 against rev-vdW-DF2": {"on_each_member's_sign": {"agree": 6, "disagree": 0}, "on_each_pair's_order": {"agree": 12, "disagree": 0, "too_close_to_tell": 3}, "mean_difference": 0.0383, "mean_absolute_difference_as_percent_of_the_mean_size": 29.8, "mean_absolute_difference_in_changes_between_members_as_percent_of_their_mean_size": 36.7}, "optB88-vdW against rev-vdW-DF2": {"on_each_member's_sign": {"agree": 6, "disagree": 0}, "on_each_pair's_order": {"agree": 12, "disagree": 0, "too_close_to_tell": 3}, "mean_difference": 0.0183, "mean_absolute_difference_as_percent_of_the_mean_size": 25.9, "mean_absolute_difference_in_changes_between_members_as_percent_of_their_mean_size": 24.8}, "RPBE against rev-vdW-DF2": {"on_each_member's_sign": {"agree": 5, "disagree": 1}, "on_each_pair's_order": {"agree": 13, "disagree": 0, "too_close_to_tell": 2}, "mean_difference": 0.11, "mean_absolute_difference_as_percent_of_the_mean_size": 32.2, "mean_absolute_difference_in_changes_between_members_as_percent_of_their_mean_size": 23.5}}}, {"quantity": "the barrier, as the rise from the reactants to the highest of them, the top and the products, in eV", "methods_and_checks": ["Plane-wave PAW DFT. rev-vdW-DF2 made the structures and vibrations, from starts that learned potentials proposed, and r²SCAN+rVV10, optB88-vdW and RPBE are single points on those structures. optB88-vdW is close kin to rev-vdW-DF2, so their agreement shows little, and RPBE has no dispersion, so it binds large fragments too weakly. A star marks what is adsorbed. Each fragment is alone in its cell on a clean face, where a film that grows is crowded and rough. Energies are electronic, with no zero-point energy unless they say so. Against 15 barriers of small molecules on Ru, Rh, Ir and NiAl, derived from measurements (three are those of functionals that match molecular beams, one of them RPBE), the mean absolute error was 0.41 eV (46% of the mean size) in rev-vdW-DF2, 0.50 (55%) in r²SCAN+rVV10, 0.35 (39%) in optB88-vdW and 0.16 (18%) in RPBE. On average rev-vdW-DF2 put the 7 from the gas 0.56 eV (77%) too low, the 5 splittings on the surface 0.29 eV (31%) too low and the 3 recombinations 0.28 eV (22%) too high. In rev-vdW-DF2, 29 differences between them of over 0.2 eV (0.87 on average) were 58% off, and 86% had the right sign. So rev-vdW-DF2 missed our pass mark (0.2 eV and 25%, with differences under 50% off and 85% right in sign). RPBE met it. Trends between faces are barely tested. No measured case had a halogen, a precursor or a large ligand, or was on Mo or a silicide. In all 26 whole reactions that were checked against tabulated enthalpies (of metal halides, carbonyls and RuO₄), all four methods put the way from the gaseous precursor to the film too far uphill, by a mean 1.6 to 1.9 eV a molecule (47% to 57% of the mean size). Their spread doesn't show this error, and how it's shared among the steps is unknown."], "members": [{"member": "CsCl-type RuSi(110)", "rev-vdW-DF2": 1.05, "r²SCAN+rVV10": 1.11, "optB88-vdW": 1.2, "RPBE": 1.24}, {"member": "Ru(0001)", "rev-vdW-DF2": 0.43, "r²SCAN+rVV10": 0.48, "optB88-vdW": 0.43, "RPBE": 0.38}, {"member": "Ru(10-11)", "rev-vdW-DF2": 0.4, "r²SCAN+rVV10": 0.44, "optB88-vdW": 0.49, "RPBE": 0.53}, {"member": "Ru(10-15)", "rev-vdW-DF2": 0.62, "r²SCAN+rVV10": 0.61, "optB88-vdW": 0.75, "RPBE": 0.86}, {"member": "RuAl(100)", "rev-vdW-DF2": 1.69, "r²SCAN+rVV10": 1.81, "optB88-vdW": 1.74, "RPBE": 1.77}, {"member": "RuAl(110)", "rev-vdW-DF2": 0.28, "r²SCAN+rVV10": 0.29, "optB88-vdW": 0.33, "RPBE": 0.32}], "agreement": {"margin": 0.05, "all methods but RPBE": {"on_each_member's_sign": {"agree": 6, "disagree": 0}, "on_each_pair's_order": {"agree": 14, "disagree": 0, "too_close_to_tell": 1}}, "all methods": {"on_each_member's_sign": {"agree": 6, "disagree": 0}, "on_each_pair's_order": {"agree": 14, "disagree": 0, "too_close_to_tell": 1}}, "r²SCAN+rVV10 against rev-vdW-DF2": {"on_each_member's_sign": {"agree": 6, "disagree": 0}, "on_each_pair's_order": {"agree": 14, "disagree": 0, "too_close_to_tell": 1}, "mean_difference": 0.045, "mean_absolute_difference_as_percent_of_the_mean_size": 6.5, "mean_absolute_difference_in_changes_between_members_as_percent_of_their_mean_size": 8.8}, "optB88-vdW against rev-vdW-DF2": {"on_each_member's_sign": {"agree": 6, "disagree": 0}, "on_each_pair's_order": {"agree": 14, "disagree": 0, "too_close_to_tell": 1}, "mean_difference": 0.0783, "mean_absolute_difference_as_percent_of_the_mean_size": 10.5, "mean_absolute_difference_in_changes_between_members_as_percent_of_their_mean_size": 11.2}, "RPBE against rev-vdW-DF2": {"on_each_member's_sign": {"agree": 6, "disagree": 0}, "on_each_pair's_order": {"agree": 14, "disagree": 0, "too_close_to_tell": 1}, "mean_difference": 0.105, "mean_absolute_difference_as_percent_of_the_mean_size": 16.3, "mean_absolute_difference_in_changes_between_members_as_percent_of_their_mean_size": 21.2}}}]}